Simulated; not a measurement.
{"material": "NiAl(110) on Mo₂C(101) (ζ-Fe₂N structure)", "family": "metal films on conducting carbides and nitrides", "design": {"metal": "NiAl(110)", "substrate": "Mo2C(101)"}, "interface": "NiAl(110) on Mo₂C(101) (ζ-Fe₂N structure)", "metal_structure": "caesium chloride", "model": "A clean film on a clean face, at 0 K. It is strained to a common cell with at least six of its atoms to a layer, and never to a smaller one or a multiple of that, even where the two lattices match, so it usually meets the face at many different sites. The work of adhesion is the work to part them, or twice the metal's surface energy if that is less. The contact angle follows from it by the Young–Dupré equation.", "method": "r²SCAN+rVV10 with PAW, in the DFT code. The learned potential PET-MAD searched for the face's reconstruction and the film's placing, and DFT relaxed the lowest that it found, with the ceramic's lower half held and the film's outer layers rigid. There is no dipole correction. The search had left different reconstructions on the slab's top and its underside, and the film was laid on each. The first is the top's, and the second is the underside's, copied to the top. The work is counted from the more stable interface, which is the first, to the lower of the two bare slabs and of the two free films. The structures, the distances and the work before the sides relax are that interface's. The ceramic's surface energy is that of a slab with the lower of those two reconstructions on both sides, by r²SCAN+rVV10, with its own PAW datasets and a smooth cutoff centred on 450 eV. The metal's surface energy is for the film's own strain, by r²SCAN+rVV10, with its own PAW datasets and a smooth cutoff centred on 480 eV. The crystal was strained in the plane as the film is, and its planes' spacing was relaxed. A slab of eight such planes, with one cell in the plane and so no room to reconstruct, was relaxed, and counted from that crystal. With no strain that method gives 2.00 J/m², against 2.00 at 450 eV in the DFT code. Each material's crystal and the ceramic's surface energy were calculated once beforehand, and aren't among this design's timed runs. The crystals are from the DFT code.", "check_against_measurements": {"summary": "The work of adhesion was compared with published wetting, mostly read at second hand (Samsonov 1980, Xiao 1996, Nicholas 1998, Frage 2002, and others). Nearly all is of liquid drops, whose works were divided by 0.78, the median ratio of the liquids' measured tensions to the calculated surface energies. Only six pairs on these crystals were scored, too few for a verdict. Changes between Ag, Cu, Co and Ni on TiN were 0.89 J/m² off, against 1.68 for predicting none. The one change of substrate was 2.7 J/m² off, against a single doubtful angle for Co on ZrN, so the least change is supported only for a change of metal. On TiN and TiC, Ag, Cu, Co and Sn came out 0.5 to 1.2 J/m² too high. Pairs that reacted in the laboratory or were disputed were left out, though some are allowed here, such as Co on TiC. The angle was not scored, and the height is unchecked. Those six are all on the rock salt structure. Two that were found later, Cu on Mo₂C and Ag on Ti₂SnC, were missed by 0.1 and 0.2 J/m². The second was calculated to wet fully, so its value is just twice silver's surface energy. The other structures are unchecked, as are films of Sb, Bi and compounds.", "properties": {"work of adhesion": {"bar": "missed, with an error in a change of 1.30 J/m² where at most 0.45 was allowed, on 4 independent changes where 8 were needed", "least_change_taken_as_resolved": "1.5 J/m²"}}}, "warnings": ["The film is perfectly ordered, and none of its elements is let gather at a face. Its contact angle is only formal."], "caution": "Some of these results are doubtful; see the notes after them.", "work_of_adhesion_J_per_m2": 3.14, "work_to_part_J_per_m2": 3.14, "work_to_part_before_sides_relax_J_per_m2": 4.24, "work_to_part_by_PET_MAD_J_per_m2": null, "given_back_as_sides_relax_J_per_m2": null, "contact_angle_degrees": 43, "metal_surface_energy_J_per_m2": 1.81, "ceramic_surface_energy_mean_of_both_faces_J_per_m2": 3.02, "first_layer_above_highest_ceramic_atom_angstrom": 1.9, "first_layer_to_nearest_ceramic_atom": {"Al–Mo": {"least_angstrom": 2.54, "mean_angstrom": 2.66, "film_atoms": 8, "film_atoms_near_the_least": 8, "near_means_within_angstrom": 0.35}, "Al–C": {"least_angstrom": 2.2, "mean_angstrom": 2.84, "film_atoms": 8, "film_atoms_near_the_least": 3, "near_means_within_angstrom": 0.35}, "Ni–Mo": {"least_angstrom": 2.46, "mean_angstrom": 2.68, "film_atoms": 8, "film_atoms_near_the_least": 7, "near_means_within_angstrom": 0.35}, "Ni–C": {"least_angstrom": 1.98, "mean_angstrom": 2.78, "film_atoms": 8, "film_atoms_near_the_least": 3, "near_means_within_angstrom": 0.35}}, "in_the_top_angstrom_of_a_cell_of_the_bare_face": "2 C and 4 Mo, for the reconstruction under the film", "area_angstrom2": 84.8, "film_principal_strains": [-0.0171, -0.0659], "angle_as_laid_between_film_shortest_in_plane_bond_and_face_shortest_repeat_degrees": 21.2, "k_mesh": [3, 3, 1], "crystals": ["Mo₂C is indexed in Pbcn, with a = 4.718 Å, b = 6.040 Å, c = 5.197 Å, as DFT relaxed it. It started from the Materials Project's entry mp-1552, which PET-MAD relaxed first.", "NiAl is indexed in Pm-3m, with a = 2.857 Å, as DFT relaxed it. It started from the Crystallography Open Database's entry 9008802, which PET-MAD relaxed first."], "structure_relaxed_by_PET_MAD": {"cell_angstrom": [[-7.02, 6.04, 0.0], [-7.02, -6.04, 0.0], [0.0, 0.0, 28.322]], "elements": ["Mo", "Mo", "Mo", "Mo", "C", "C", "C", "C", "Mo", "Mo", "Mo", "Mo", "Mo", "Mo", "Mo", "Mo", "C", "C", "C", "C", "Mo", "Mo", "Mo", "Mo", "Mo", "Mo", "Mo", "Mo", "C", "C", "C", "C", "Mo", "Mo", "Mo", "Mo", "Mo", "Mo", "Mo", "Mo", "C", "C", "C", "C", "Mo", "Mo", "Mo", "Mo", "Mo", "Mo", "Mo", "Mo", "C", "C", "C", "C", "Mo", "Mo", "Mo", "Mo", "Mo", "Mo", "Mo", "Mo", "C", "C", "C", "C", "Mo", "Mo", "Mo", "Mo", "Al", "Al", "Al", "Al", "Al", "Al", "Al", "Al", "Ni", "Ni", "Ni", "Ni", "Ni", "Ni", "Ni", "Ni", "Al", "Al", "Al", "Al", "Al", "Al", "Al", "Al", "Ni", "Ni", "Ni", "Ni", "Ni", "Ni", "Ni", "Ni", "Al", "Al", "Al", "Al", "Al", "Al", "Al", "Al", "Ni", "Ni", "Ni", "Ni", "Ni", "Ni", "Ni", "Ni", "Al", "Al", "Al", "Al", "Al", "Al", "Al", "Al", "Ni", "Ni", "Ni", "Ni", "Ni", "Ni", "Ni", "Ni"], "positions_angstrom": [[-6.094, 3.778, 5.5], [-6.094, -2.262, 5.5], [-6.236, 0.759, 5.655], [-6.236, -5.281, 5.655], [-1.283, 0.702, 5.688], [-8.303, 0.702, 5.688], [-4.729, 2.273, 5.515], [-4.729, -3.767, 5.515], [-3.352, 0.756, 6.053], [-10.371, 0.756, 6.053], [-10.419, -2.264, 6.266], [-3.399, -2.264, 6.266], [-8.244, -3.729, 7.119], [-8.244, 2.31, 7.119], [-8.212, -0.7, 7.238], [-1.192, -0.7, 7.238], [-11.745, -0.741, 5.513], [-4.725, -0.741, 5.513], [-6.771, 3.784, 7.381], [-6.771, -2.256, 7.381], [-12.323, -0.73, 7.677], [-5.303, -0.73, 7.677], [-5.309, 2.242, 7.677], [-5.309, -3.798, 7.677], [-10.127, -2.226, 8.815], [-3.107, -2.226, 8.815], [-3.076, 0.716, 8.804], [-10.096, 0.716, 8.804], [-5.149, 0.739, 9.147], [-12.168, 0.739, 9.147], [-8.659, -3.759, 9.147], [-8.659, 2.281, 9.147], [-7.227, -5.304, 9.407], [-7.227, 0.736, 9.407], [-7.194, -2.284, 9.443], [-7.194, 3.756, 9.443], [-5.006, 2.286, 10.575], [-4.987, -3.736, 10.568], [-11.99, -0.715, 10.626], [-4.98, -0.729, 10.625], [-7.069, -0.747, 10.892], [-7.066, 5.291, 10.887], [-10.582, -2.262, 10.912], [-3.551, -2.258, 10.934], [-9.135, -0.74, 11.187], [-2.126, -0.739, 11.178], [-9.14, -3.773, 11.179], [-9.12, 2.272, 11.196], [-6.998, 3.731, 12.31], [-6.93, -2.277, 12.344], [-6.93, 0.712, 12.424], [-6.912, -5.294, 12.368], [-1.96, 0.726, 12.682], [-8.976, 0.754, 12.758], [-5.496, 2.262, 12.595], [-5.436, -3.752, 12.592], [-4.037, 0.759, 12.956], [-11.044, 0.738, 12.836], [-10.998, -2.352, 12.938], [-3.949, -2.283, 12.993], [-8.748, -3.692, 14.0], [-8.773, 2.282, 14.214], [-8.943, -0.912, 14.12], [-1.918, -0.814, 14.152], [-10.965, -0.769, 14.31], [-3.899, -0.762, 14.55], [-7.318, -2.238, 14.556], [-7.388, 3.861, 14.398], [-12.932, -0.652, 14.4], [-5.874, -0.722, 14.443], [-6.054, 2.314, 14.596], [-5.969, -3.818, 14.571], [-5.041, -3.007, 16.797], [-8.578, 0.001, 16.602], [-9.46, 3.709, 16.55], [-5.975, 0.666, 16.729], [-6.886, 4.436, 16.615], [-3.525, 1.465, 15.701], [-11.175, -0.844, 16.402], [-7.774, -3.916, 16.636], [-12.962, 0.667, 16.748], [-9.525, -2.433, 16.72], [-10.352, 1.507, 16.609], [-6.966, -1.698, 16.51], [-7.713, 2.196, 16.828], [-4.121, -0.732, 16.586], [-5.052, 2.936, 16.848], [-1.654, 0.01, 16.706], [-11.658, 1.08, 18.729], [-8.17, -1.95, 18.703], [-9.073, 1.822, 18.741], [-5.545, -1.179, 18.705], [-6.401, 2.579, 18.794], [-2.895, -0.426, 18.711], [-10.774, -2.709, 18.768], [-14.306, 0.306, 18.74], [-6.417, -3.459, 18.747], [-9.936, -0.447, 18.637], [-10.784, 3.384, 18.757], [-7.307, 0.316, 18.752], [-8.162, 4.085, 18.713], [-4.635, 1.058, 18.74], [-12.531, -1.186, 18.707], [-9.041, -4.226, 18.74], [-5.091, -3.081, 20.801], [-8.6, -0.061, 20.801], [-9.478, 3.714, 20.801], [-5.968, 0.694, 20.801], [-6.846, 4.469, 20.801], [-3.336, 1.449, 20.801], [-11.233, -0.816, 20.801], [-7.723, -3.836, 20.801], [-12.988, 0.694, 20.801], [-9.478, -2.326, 20.801], [-10.356, 1.449, 20.801], [-6.846, -1.571, 20.801], [-7.723, 2.204, 20.801], [-4.213, -0.816, 20.801], [-5.091, 2.959, 20.801], [-1.581, -0.061, 20.801], [-11.672, 1.072, 22.822], [-8.162, -1.948, 22.822], [-9.039, 1.827, 22.822], [-5.529, -1.193, 22.822], [-6.407, 2.582, 22.822], [-2.897, -0.438, 22.822], [-10.794, -2.703, 22.822], [-14.304, 0.317, 22.822], [-6.407, -3.458, 22.822], [-9.917, -0.438, 22.822], [-10.794, 3.337, 22.822], [-7.284, 0.317, 22.822], [-8.162, 4.092, 22.822], [-4.652, 1.072, 22.822], [-12.549, -1.193, 22.822], [-9.039, -4.213, 22.822]]}, "structure_relaxed_by_DFT": {"cell_angstrom": [[-7.02, 6.04, 0.0], [-7.02, -6.04, 0.0], [0.0, 0.0, 28.322]], "elements": ["Mo", "Mo", "Mo", "Mo", "C", "C", "C", "C", "Mo", "Mo", "Mo", "Mo", "Mo", "Mo", "Mo", "Mo", "C", "C", "C", "C", "Mo", "Mo", "Mo", "Mo", "Mo", "Mo", "Mo", "Mo", "C", "C", "C", "C", "Mo", "Mo", "Mo", "Mo", "Mo", "Mo", "Mo", "Mo", "C", "C", "C", "C", "Mo", "Mo", "Mo", "Mo", "Mo", "Mo", "Mo", "Mo", "C", "C", "C", "C", "Mo", "Mo", "Mo", "Mo", "Mo", "Mo", "Mo", "Mo", "C", "C", "C", "C", "Mo", "Mo", "Mo", "Mo", "Al", "Al", "Al", "Al", "Al", "Al", "Al", "Al", "Ni", "Ni", "Ni", "Ni", "Ni", "Ni", "Ni", "Ni", "Al", "Al", "Al", "Al", "Al", "Al", "Al", "Al", "Ni", "Ni", "Ni", "Ni", "Ni", "Ni", "Ni", "Ni", "Al", "Al", "Al", "Al", "Al", "Al", "Al", "Al", "Ni", "Ni", "Ni", "Ni", "Ni", "Ni", "Ni", "Ni", "Al", "Al", "Al", "Al", "Al", "Al", "Al", "Al", "Ni", "Ni", "Ni", "Ni", "Ni", "Ni", "Ni", "Ni"], "positions_angstrom": [[-6.094, 3.778, 5.5], [-6.094, -2.262, 5.5], [-6.236, 0.759, 5.655], [-6.236, -5.281, 5.655], [-1.283, 0.702, 5.688], [-8.303, 0.702, 5.688], [-4.729, 2.273, 5.515], [-4.729, -3.767, 5.515], [-3.352, 0.756, 6.053], [-10.371, 0.756, 6.053], [-10.419, -2.264, 6.266], [-3.399, -2.264, 6.266], [-8.244, -3.729, 7.119], [-8.244, 2.31, 7.119], [-8.212, -0.7, 7.238], [-1.192, -0.7, 7.238], [-11.745, -0.741, 5.513], [-4.725, -0.741, 5.513], [-6.771, 3.784, 7.381], [-6.771, -2.256, 7.381], [-12.323, -0.73, 7.677], [-5.303, -0.73, 7.677], [-5.309, 2.242, 7.677], [-5.309, -3.798, 7.677], [-10.127, -2.226, 8.815], [-3.107, -2.226, 8.815], [-3.076, 0.716, 8.804], [-10.096, 0.716, 8.804], [-5.149, 0.739, 9.147], [-12.168, 0.739, 9.147], [-8.659, -3.759, 9.147], [-8.659, 2.281, 9.147], [-7.227, -5.304, 9.407], [-7.227, 0.736, 9.407], [-7.194, -2.284, 9.443], [-7.194, 3.756, 9.443], [-5.007, 2.305, 10.579], [-5.005, -3.722, 10.557], [-12.01, -0.719, 10.623], [-4.977, -0.715, 10.636], [-7.067, -0.737, 10.873], [-7.089, 5.289, 10.878], [-10.585, -2.255, 10.931], [-3.561, -2.262, 10.96], [-9.148, -0.73, 11.141], [-2.148, -0.731, 11.156], [-9.149, -3.783, 11.175], [-9.117, 2.274, 11.188], [-6.988, 3.75, 12.327], [-6.975, -2.275, 12.302], [-6.922, 0.73, 12.371], [-6.963, -5.309, 12.353], [-1.984, 0.709, 12.686], [-8.977, 0.73, 12.68], [-5.499, 2.283, 12.593], [-5.503, -3.747, 12.55], [-4.054, 0.755, 12.932], [-11.063, 0.759, 12.794], [-11.038, -2.29, 12.954], [-3.975, -2.339, 13.02], [-8.843, -3.67, 13.998], [-8.739, 2.25, 14.135], [-8.945, -0.822, 14.128], [-1.92, -0.801, 14.182], [-10.952, -0.663, 14.394], [-3.911, -0.744, 14.539], [-7.394, -2.21, 14.45], [-7.359, 3.851, 14.406], [-12.941, -0.628, 14.408], [-5.894, -0.744, 14.368], [-5.989, 2.33, 14.612], [-6.093, -3.818, 14.505], [-5.103, -3.236, 16.767], [-8.786, 0.028, 16.622], [-9.569, 3.322, 16.503], [-6.026, 0.476, 16.678], [-6.945, 4.29, 16.568], [-3.5, 1.286, 15.789], [-11.293, -1.012, 16.54], [-7.86, -4.087, 16.59], [-13.063, 0.527, 16.724], [-9.58, -2.526, 16.658], [-10.815, 1.13, 15.39], [-7.12, -1.781, 16.359], [-7.642, 2.086, 16.843], [-4.123, -0.953, 16.54], [-5.079, 2.757, 16.859], [-1.719, -0.213, 16.733], [-11.683, 0.91, 18.678], [-8.199, -2.12, 18.637], [-9.115, 1.68, 18.734], [-5.61, -1.347, 18.652], [-6.438, 2.424, 18.807], [-2.961, -0.605, 18.703], [-10.81, -2.866, 18.759], [-14.365, 0.138, 18.724], [-6.464, -3.658, 18.726], [-9.964, -0.629, 18.724], [-10.853, 3.225, 18.746], [-7.366, 0.166, 18.704], [-8.223, 3.918, 18.675], [-4.685, 0.897, 18.702], [-12.584, -1.344, 18.707], [-9.1, -4.397, 18.691], [-5.141, -3.252, 20.788], [-8.651, -0.232, 20.788], [-9.529, 3.543, 20.788], [-6.019, 0.523, 20.788], [-6.896, 4.298, 20.788], [-3.386, 1.278, 20.788], [-11.284, -0.987, 20.788], [-7.774, -4.007, 20.788], [-13.039, 0.523, 20.788], [-9.529, -2.497, 20.788], [-10.406, 1.278, 20.788], [-6.896, -1.742, 20.788], [-7.774, 2.033, 20.788], [-4.264, -0.987, 20.788], [-5.141, 2.788, 20.788], [-1.632, -0.232, 20.788], [-11.722, 0.901, 22.809], [-8.212, -2.119, 22.809], [-9.09, 1.656, 22.809], [-5.58, -1.364, 22.809], [-6.458, 2.411, 22.809], [-2.948, -0.609, 22.809], [-10.845, -2.874, 22.809], [-14.355, 0.146, 22.809], [-6.458, -3.629, 22.809], [-9.967, -0.609, 22.809], [-10.845, 3.166, 22.809], [-7.335, 0.146, 22.809], [-8.212, 3.921, 22.809], [-4.703, 0.901, 22.809], [-12.6, -1.364, 22.809], [-9.09, -4.384, 22.809]]}, "notes_on_the_results": {"warnings": ["The first layer has been pulled out of shape. For 1 of its 8 Ni, the nearest atom of the film's other layers is 3.41 Å away, against 2.44 Å as it was laid. Parting the film just behind that layer wasn't calculated.", "The film lies on a reconstruction that, when bare, is 0.17 J/m² above the other. The work to part assumes that the face has time to rebuild as it's bared, and would be 3.31 J/m² if it hadn't. A film that is laid cold may stay on the lower reconstruction, where it takes 2.76 J/m² to part.", "The face's reconstructions come from short searches, so the film or the bare face may prefer yet another.", "To fit the cell, the film's area is reduced by over 5%. The metal's surface energy is that strained film's. The comparison with measurements used unstrained ones, so it doesn't test this one.", "The work to part, the contact angle and any cap on the work of adhesion are the strained film's too. A thick film or a drop would shed the strain, and its values would need a less strained cell."], "why_null": "work_to_part_by_PET_MAD_J_per_m2 and given_back_as_sides_relax_J_per_m2 weren't calculated for the slabs that give the work to part."}, "run_times": ["search of a film's placings with PET-MAD (136 atoms): 156 s on 16 vCPUs (AMD EPYC).", "r²SCAN+rVV10 relaxation of a slab, 5 runs (64 to 136 atoms): 102 to 2,272 s each on 16 vCPUs (AMD EPYC, Intel Xeon).", "r²SCAN+rVV10 single point of a bare slab, 2 runs (72 atoms): 35 to 88 s each on 16 vCPUs (AMD EPYC, Intel Xeon).", "r²SCAN+rVV10 single point of a bare film in the DFT code, 2 runs (64 atoms): 25 to 26 s each on 16 vCPUs (AMD EPYC).", "r²SCAN+rVV10 single point of a joined cell, 2 runs (136 atoms): 73 to 216 s each on 16 vCPUs (AMD EPYC, Intel Xeon).", "search of a film's placings with PET-MAD (136 atoms): 153 s on 16 vCPUs (Intel Xeon).", "r²SCAN+rVV10 relaxation of a joined cell (136 atoms): 540 s on 16 vCPUs (Intel Xeon).", "r²SCAN+rVV10 relaxation of a bare slab, 2 runs (72 atoms): 90 to 284 s each on 16 vCPUs (AMD EPYC).", "r²SCAN+rVV10 relaxation of a bare film in the DFT code, 2 runs (64 atoms): 106 to 468 s each on 16 vCPUs (Intel Xeon).", "r²SCAN+rVV10 relaxation of a metal's crystal and slab, 2 runs (16 atoms): 19 to 42 s each on 16 vCPUs (AMD EPYC, Intel Xeon)."]}